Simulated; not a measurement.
{"formula": "SrCa5Mg3", "space_group": "P6_3/mcm", "property": "electric field gradients and quadrupole couplings", "method": {"name": "r²SCAN", "program": "dft", "known_error": "In our tests on 74 crystals, 83 quadrupole couplings of various elements lay typically 10% from the measured ones, and within 25% four times in five, though small ones can be far off."}, "notes": ["The gradients are for atoms at rest. Vzz is the tensor's principal value of largest size. A coupling is the size of eQVzz/h, for the isotope's tabulated quadrupole moment Q (Stone, IAEA, INDC(NDS)-0833, 2021). A site's number counts its element's sites in the structure's order."], "caution": "Some of these results are doubtful; see the notes after them.", "structure": {"cell": {"a": 10.222, "c": 7.274}, "sites": [["Sr", "2b", 0, 0, 0], ["Ca", "4d", "1/3", "2/3", 0], ["Ca", "6g", 0.3385, 0, 0.25], ["Mg", "6g", 0.6657, 0, 0.25]], "relaxed_in": "r²SCAN", "starting_structure": "a calculated one from the Alexandria database"}, "values": {"sites": {"Sr": {"Vzz_1e21_V_per_m2": 4.78, "asymmetry": 0.0, "isotope": "87Sr", "quadrupole_coupling_size_MHz": 35.3, "highest_NQR_line_MHz": 5.88}, "Ca1": {"Vzz_1e21_V_per_m2": 0.08, "asymmetry": 0.0, "isotope": "43Ca", "quadrupole_coupling_size_MHz": 0.078, "highest_NQR_line_MHz": 0.017}, "Ca2": {"Vzz_1e21_V_per_m2": 0.53, "asymmetry": 0.13, "isotope": "43Ca", "quadrupole_coupling_size_MHz": 0.525, "highest_NQR_line_MHz": 0.112}, "Mg": {"Vzz_1e21_V_per_m2": 0.86, "asymmetry": 0.08, "Vzz_axis": "along c (towards a neighbouring Ca)", "isotope": "25Mg", "quadrupole_coupling_size_MHz": 4.15, "highest_NQR_line_MHz": 1.24}}}, "ground_state": {"method": "r²SCAN", "program": "dft", "energy_above_hull_meV_per_atom": 60, "magnetic_order": "none"}, "notes_on_the_results": {"notes": ["At Sr, Ca1 and Ca2, a coarser mesh of k-points may change the gradient by up to a quarter, or by 0.04 × 10²¹ V/m² where it is small."]}, "run_times": {"this_property": ["r²SCAN single point with electric field gradients, 2 runs (18 atoms): 16 s (175 k-points) and 18 s (441 k-points) on 16 vCPUs (AMD EPYC)."]}}